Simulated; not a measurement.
{"film": "amorphous In₂O₃", "defect": "one added H", "method": "Plane-wave PAW DFT in VASP 6.6.1, with the potentials In_d, Ga_d_GW, Zn, O and H, at 450 eV, in a periodic amorphous cell of about 72 metal atoms, made self-consistent at the one k-point (¼, ¼, ¼). Each run begins with a rough one in PBEsol, which in a charged cell gives a BRMIX warning, as it starts from neutral atoms. Every run is a single point at a structure that r²SCAN relaxed in our DFT code, in a cell that a learned potential had quenched. A defect's structure is a minimum from a search about one site. It needn't be the lowest there, nor its charge the stable one. The cell has one defect for about 100 O, and a uniform background cancels any charge. Its O are matched to the perfect film's by the least movement, which also names any vacant site, and a distance from the defect is from the nearest of that site and its H. r²SCAN and LAK are meta-GGAs, and HSE06 is a screened hybrid. A quadrupole coupling, as NMR sees it, is C_Q = eQV_zz/h, where V_zz is the largest principal value in size of the electric field gradient at the nucleus, with the atoms at rest and no spin. η is that tensor's asymmetry, from 0 to 1, and near 1 the sign of C_Q means little. Q is 2.85783 for ²H, −25.58 for ¹⁷O, 772 for ¹¹⁵In, 107 for ⁷¹Ga and 122 for ⁶⁷Zn, in mb (Pyykkö, Mol. Phys. 116, 1328, 2018), the last good to 8%. The cores are frozen, so their polarisation is left out. The atoms described are any H, any hydroxyl's O, the nearest metal to any H on metal and, where electrons are trapped, the nearby metal or pair of metals whose spheres gain most s electrons in r²SCAN. Beside an H, those must also match the metals that hold the electrons in our DFT code. If that leaves no O or no metal, the most changed one is added, which is that within 4 Å whose 1s level the defect moves most, up or down. In, Ga and Zn count as bonded to O within 2.65, 2.35 and 2.5 Å, and to H within 2.45, 2.2 and 2.25, and H to O within 1.3.", "film's_making": "The film is modelled by 7 cubic, periodic and stoichiometric cells of 180 atoms, with no surface and no hydrogen of their own. A learned potential cooled each from a melt, at 30 K/ps from 1,900 to 700 K, at no pressure. Most compositions were cooled more slowly, but those like this one then tend to crystallise. 5 more of this film's cells were dropped for beginning to crystallise. r²SCAN relaxed the cells to zero pressure, though a cube keeps a shear stress of about 1 GPa, and aged them: it put a vacancy (neutral, and +2) or a proton at each O, or a hydride beside each metal atom, relaxed, undid that and relaxed again, and kept any form that was over 0.04 eV lower with no O–O or metal–metal bond. A wider search can still find lower ones. A sputtered or ALD film isn't made so, and its structure may differ.", "known_errors": "Against PySCF's r²SCAN with all electrons in 11 small molecules, the gradients at In, Ga and Zn were on average 10 to 12% too small with the usual potentials, and 2 to 4% with semicore ones, which free the next s and p shells. With either they were about 4% too small at O, and 3% too large at H. In four cells of amorphous InGaZnO₄, semicore potentials raised In's by 10%, Ga's by 9% and Zn's by 4%. No value here is corrected for that. In five defects' cells with the usual potentials, a cutoff of 600 eV or four k-points moved an element's in r²SCAN by under 1% on average. No larger cell was tried, and no second code has repeated a film.", "lab_check": "Against seven measured couplings of Zn, Ga and O in crystalline oxides and hydroxides, r²SCAN's median miss was 20%, which misses our bar of 15%, LAK's 20% and HSE06's 18%. r²SCAN's were 20 to 26% too small at three Ga, 43% at the one Zn, and up to 17% too large at three O. With semicore potentials, which we tried afterwards, its median miss was 18%. We found none at In or H, or in a film.", "series": "Quadrupole couplings: added H atoms in amorphous In₂O₃", "cell": {"name": "cell 1, site 163", "atoms_with_no_defect": "In72 O108", "side_Å": 13.46, "film's_density_g/cm³": 6.77}, "charge": "−1", "hydrogen_is": "a hydroxyl", "atoms_within_4_Å_of_the_defect_or_described_below,_by_their_numbers_in_this_cell,_xyz_in_Å": "H 180: 0.00 0.00 0.00; O 119: 0.60 0.60 0.48; O 94: -1.71 -1.75 -0.27; O 163: -1.53 1.53 -1.31; In 4: 2.59 -0.41 0.36; In 71: -0.14 0.25 2.64; In 26: -0.72 2.64 0.18; O 118: 1.80 -2.03 -0.63; O 74: -1.47 1.72 1.95; O 100: 0.98 -1.53 2.37; In 54: -2.89 -0.14 -1.27; In 11: -0.25 0.97 -3.05; In 29: 0.81 -3.06 0.90; O 142: -1.62 -0.74 -2.90; O 126: -2.02 -1.26 2.49; In 53: -1.04 -2.82 -1.88; O 167: 3.21 1.27 1.41; In 64: 2.49 1.93 -2.33; O 103: 0.99 3.69 0.92; In 68: -3.18 0.60 2.26", "about_this_form": ["In r²SCAN this form's highest filled level lies over the conduction edge or within 0.3 eV of it, so in a larger cell the band may take its electrons.", "Its H is bonded as at charge +1, and metals nearby trap the two further electrons. Except in Ga-rich films with no In, such forms nearly always lie over their site's form at +1 in HSE06, even with the Fermi level at the conduction edge.", "The film doesn't go back once this defect is undone, so its changes include a lasting rearrangement."], "nuclei": [{"nucleus": "²H of atom 180", "is": "a hydroxyl's H", "neighbours_(and_how_many_O_each_metal_has)": "nearest O at 0.972 and 2.46 Å; its O has In at 2.24 Å (5 O), In at 2.31 Å (6 O), In at 2.44 Å (5 O)", "C_Q_MHz": {"r²SCAN": 0.284, "LAK": 0.284, "HSE06": 0.285}, "η": {"r²SCAN": 0.03, "LAK": 0.03, "HSE06": 0.03}}, {"nucleus": "¹⁷O of atom 119", "is": "a hydroxyl's O", "neighbours_(and_how_many_O_each_metal_has)": "In at 2.24 Å (5 O), In at 2.31 Å (6 O), In at 2.44 Å (5 O); H at 0.972 Å", "from_the_defect_Å": 0.97, "in_the_perfect_film": "In at 2.08 Å (5 O), In at 2.17 Å (5 O), In at 2.20 Å (6 O)", "moved_from_there_Å": 1.98, "in_the_perfect_film_in_r²SCAN": {"C_Q_MHz": 2.81, "η": 0.72}, "C_Q_MHz": {"r²SCAN": -6.32, "LAK": -6.7, "HSE06": -6.24}, "η": {"r²SCAN": 0.33, "LAK": 0.29, "HSE06": 0.37}}, {"nucleus": "¹¹⁵In of atom 64", "is": "a metal with a share of the trapped electrons", "neighbours": "O at 2.12, 2.19, 2.21 and 2.30 Å; nearest metal In at 2.99 Å", "from_the_defect_Å": 3.92, "in_the_perfect_film": "O at 2.08, 2.08, 2.16, 2.16 and 2.20 Å; nearest metal In at 3.25 Å", "moved_from_there_Å": 0.19, "s_electrons_gained_in_r²SCAN": 0.13, "in_the_perfect_film_in_r²SCAN": {"C_Q_MHz": 114, "η": 0.28}, "C_Q_MHz": {"r²SCAN": 155, "LAK": 159, "HSE06": 170}, "η": {"r²SCAN": 0.79, "LAK": 0.88, "HSE06": 0.79}}, {"nucleus": "¹¹⁵In of atom 11", "is": "a metal with a share of the trapped electrons", "neighbours": "O at 2.06, 2.07, 2.19 and 2.23 Å; nearest metal In at 2.99 Å", "from_the_defect_Å": 3.21, "in_the_perfect_film": "O at 2.06, 2.07, 2.16, 2.17 and 2.23 Å; nearest metal In at 3.25 Å", "moved_from_there_Å": 0.13, "s_electrons_gained_in_r²SCAN": 0.07, "in_the_perfect_film_in_r²SCAN": {"C_Q_MHz": 198, "η": 0.71}, "C_Q_MHz": {"r²SCAN": -221, "LAK": -214, "HSE06": -230}, "η": {"r²SCAN": 0.46, "LAK": 0.57, "HSE06": 0.55}}], "other_atoms_within_4_Å": {"columns": "the atom (and its neighbours), its distance from the defect in Å, C_Q in MHz in the perfect film in r²SCAN, the same here in r²SCAN, LAK and HSE06, and η here in r²SCAN", "rows": ["O 94 (In3) 2.46 3.43 2.71 2.48 2.91 0.47", "O 163 (In4) 2.53 -2.83 2.97 2.77 3.08 0.71", "In 4 (5 O) 2.65 381 -307 -306 -323 0.08", "In 71 (6 O) 2.65 -142 -216 -215 -228 0.80", "In 26 (5 O, was 6 O) 2.74 -159 -268 -266 -283 0.28", "O 118 (In3) 2.79 4.35 4.43 3.93 4.78 0.59", "O 74 (In3) 2.99 5.55 3.47 3.19 3.71 0.29", "O 100 (In4, was In3) 2.99 4.30 -2.33 -2.12 -2.47 0.07", "In 54 (6 O) 3.16 139 -130 -129 -135 0.49", "In 29 (5 O) 3.29 297 303 298 320 0.33", "O 142 (In4) 3.41 -2.12 1.82 -1.72 1.91 0.99", "O 126 (In4, was In3) 3.45 4.96 4.96 4.70 5.24 0.45", "In 53 (5 O) 3.54 308 308 302 323 0.77", "O 167 (In4) 3.73 1.58 1.55 1.40 1.66 0.87", "O 103 (In4) 3.93 1.66 2.23 2.07 2.39 0.40", "In 68 (5 O) 3.94 -269 283 281 294 0.58"]}, "run_times": ["r²SCAN ground state, with core levels and field gradients, in VASP, 2 runs (180 to 181 atoms): 476 to 620 s each on 16 vCPUs (Intel Xeon).", "LAK ground state, with core levels and field gradients, in VASP (181 atoms): 704 s on 16 vCPUs (Intel Xeon).", "HSE06 ground state, with core levels and field gradients, in VASP (181 atoms): 2,700 s on 16 vCPUs (AMD EPYC)."]}